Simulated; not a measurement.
{"reaction": "Bi(iBu)3 → Bi(iBu)2 + iBu", "what": "Loss of iBu from triisobutylbismuth as a radical, in the gas", "ligands": {"iBu": "isobutyl"}, "about": "Each species is calculated as one uncharged molecule in vacuum, in its lowest form found, whatever its form in a real solid, liquid or vapour. Molecules are chosen to fill series, and some have never been made.", "series": ["Loss of iBu from M(iBu)3 as a radical, in the gas", "Loss of X from BiX3 as a radical, in the gas", "Loss of iBu from Bi(iBu)Z2 as a radical, in the gas"], "method": {"program": "The DFT code, in Gaussian basis sets, with all electrons and scalar relativity (X2C).", "structures": "Shapes, conformers and spins were searched with the learned potential OrbMol-v2. The lowest few of each spin were then relaxed in PBE0-D3(BJ), which also gave the harmonic vibrations. That used x2c-TZVPPall on C and H, and the energies' basis on other atoms.", "energies": "Single points on those structures, each with a search for lower electronic states, in x2c-TZVPPall (quadruple zeta from K on) with added diffuse functions, and with no counterpoise correction. Open shells are unrestricted, and so is a singlet where that lowers it. Each species has the spin that is lowest in ωB97M-V, which is the main method. ωB97M(2) is a double hybrid.", "CCSD(T)": "On restricted Hartree–Fock orbitals, in x2c-TZVPPall, plus MP2's change on going to x2c-QZVPPall with added diffuse functions. Hf to Hg instead have cc-pwCVTZ-PP and cc-pwCVQZ-PP, with core potentials. The valence is correlated, with any shells just under it, and the rest is frozen. It isn't extrapolated to a complete basis.", "thermal_terms": "An ideal gas at 1 bar, of rigid rotors with PBE0-D3(BJ)'s unscaled harmonic vibrations. The entropy of modes under about 100 cm⁻¹ is damped by Grimme's formula. Only one conformer counts, so entropies and free energies of floppy molecules are rough. All the methods share these terms, and the spin–orbit shift.", "charges_and_bond_orders": "Intrinsic charges and spin populations come from the DFT code's own form of intrinsic atomic orbitals, and bond orders are Wiberg–Mayer indices in similar orbitals.", "spin_orbit_coupling": "Its shift is that of self-consistent two-component PBE0, in a triple-zeta basis with spin–orbit core potentials on heavy atoms. A light degenerate radical has its first-order lowering instead, and a free F, Cl or Br atom has its hydride's shift plus that lowering (an atom's from the DFT code's built-in PBE atom)."}, "check_against_measurements": "This reaction counts as unchecked, as the check had too few cases like it. On 36 measured main-group bond enthalpies (nearly all to H, halogens or alkyls, and none of them to Ga or In), ωB97M-V is off by a mean of 10 kJ/mol (3.1%), and passes the marks that were set beforehand.", "check_of_the_search": "Of 139 random reactions that were searched again, with 2.5 times the effort and other random starts, 0 of 263 species and 2 of 32 saddles came out over 4 kJ/mol lower. The largest fall in a barrier was 41 kJ/mol (13%). The reaction enthalpies moved by a mean of 0.1 kJ/mol (0.04%). That leaves out 1 whose repeat hadn't ended.", "products_less_reactants": {"enthalpy_at_298_K_kJ_per_mol": {"ωB97M-V": 203.8, "PBE0-D3(BJ)": 199.1, "r²SCAN-D4": 183.0, "ωB97M(2)": 212.3, "CCSD(T)": 209.8}, "agreement": "The 5 values agree on its sign. They span 29 kJ/mol, or 14% of ωB97M-V's.", "its_parts_kJ_per_mol": {"ωB97M-V electronic energy": 224.5, "spin–orbit shift": -8.8, "PBE0-D3(BJ) zero-point energy": -13.5, "heating to 298 K": 1.6}, "PBE0-D3(BJ)_entropy_at_298_K_J_per_mol_K": 203, "ωB97M-V_Gibbs_energy_at_1_bar_kJ_per_mol": {"298 K": 143, "500 K": 99, "700 K": 55}, "D3(BJ)_dispersion's_part_of_PBE0's_value_kJ_per_mol": 19.8}, "the_broken_bond_in_PBE0-D3(BJ)": {"ligand": "iBu", "distances_Å": {"Bi–C": 2.274}, "bond_order": 0.92, "relaxed_force_constant_N_per_m": 168, "ligand's_intrinsic_charge_e": -0.2, "ligand's_Bader_charge_e": -0.29, "electronic_energy_to_part_the_unrelaxed_fragments_kJ_per_mol": 249, "their_relaxation_afterwards_kJ_per_mol": {"the rest": -2, "the ligand": -29}}, "ceilings_on_the_rate": {"method": "A rough ceiling, as no path was searched: the equilibrium constant, times the rate at which the two products would rejoin if every collision of hard spheres 5 Å across did so, and at most kT/h. A barrier to rejoining, a change of spin or the need to line up makes the real rate lower, perhaps by powers of ten. It's the forward rate alone, in the high-pressure limit, so a small molecule at a reactor's pressure can be far slower, and a surface far faster. The rates aren't checked against measurements, and an error of 10 kJ/mol changes one 8-fold at 300 °C. The methods share their entropies, whose error can be tenfold too, and isn't in the spread.", "200 °C": {"log10_of_the_rate_per_s": {"ωB97M-V": -1.9, "PBE0-D3(BJ)": -1.3, "r²SCAN-D4": 0.4, "ωB97M(2)": -2.8, "CCSD(T)": -2.5}, "spread_across_methods_in_powers_of_ten": 3.2, "in_ωB97M-V": {"set_by": "the products' parting", "ΔH_kJ_per_mol": 203, "log10_of_the_prefactor_of_exp(−ΔH/RT)_per_s": 20.5}}, "300 °C": {"log10_of_the_rate_per_s": {"ωB97M-V": 2.1, "PBE0-D3(BJ)": 2.5, "r²SCAN-D4": 4.0, "ωB97M(2)": 1.3, "CCSD(T)": 1.6}, "spread_across_methods_in_powers_of_ten": 2.7, "in_ωB97M-V": {"set_by": "the products' parting", "ΔH_kJ_per_mol": 202, "log10_of_the_prefactor_of_exp(−ΔH/RT)_per_s": 20.5}}, "400 °C": {"log10_of_the_rate_per_s": {"ωB97M-V": 4.9, "PBE0-D3(BJ)": 5.3, "r²SCAN-D4": 6.5, "ωB97M(2)": 4.3, "CCSD(T)": 4.5}, "spread_across_methods_in_powers_of_ten": 2.3, "in_ωB97M-V": {"set_by": "the products' parting", "ΔH_kJ_per_mol": 201, "log10_of_the_prefactor_of_exp(−ΔH/RT)_per_s": 20.5}}}, "species": [{"species": "Bi(iBu)3", "name": "triisobutylbismuth", "formula": "C12H27Bi", "spin": "singlet", "starts_relaxed": {"by the learned potential": 48, "by DFT, until clearly higher": 3}, "in_PBE0-D3(BJ)": {"bonds_to_the_centre": [{"ligand": "iBu", "count": 3, "distances_Å": {"Bi–C": 2.269}, "bond_order": 0.92, "relaxed_force_constant_N_per_m": 171, "ligand's_intrinsic_charge_e": -0.21}], "angles_degrees": {"C–Bi–C": [90, 92, 93]}, "centre's_charge_e": {"intrinsic": 0.63, "Bader": 0.89}, "dipole_moment_D": 0.28, "highest_filled_level_eV": -6.18, "orbital_gap_eV": 5.96, "zero_point_energy_kJ_per_mol": 955.4, "entropy_at_298_K_J_per_mol_K": 599, "strongest_harmonic_infrared_bands_[cm⁻¹,km/mol]": [[1498, 56], [3032, 155], [3103, 141], [3110, 97], [3116, 215]], "atoms_Å": "Bi 0.000 0.000 0.000; C 0.387 2.793 2.191; C 1.550 2.536 1.244; C 2.828 3.164 1.790; C 1.754 1.053 0.980; H 0.260 3.861 2.381; H 0.559 2.301 3.153; H -0.557 2.412 1.792; H 1.324 3.026 0.290; H 3.666 3.012 1.106; H 2.708 4.240 1.944; H 3.096 2.716 2.750; H 1.961 0.520 1.913; H 2.600 0.888 0.308; C 0.160 -3.576 -0.647; C 0.797 -2.656 -1.678; C -0.205 -2.274 -2.757; C 1.431 -1.435 -1.031; H -0.230 -4.483 -1.114; H -0.674 -3.078 -0.143; H 0.880 -3.873 0.118; H 1.603 -3.222 -2.166; H -1.059 -1.742 -2.325; H -0.594 -3.158 -3.267; H 0.247 -1.622 -3.508; H 1.960 -0.824 -1.766; H 2.148 -1.727 -0.260; C -2.426 2.090 -1.686; C -0.987 2.583 -1.656; C -0.748 3.597 -2.768; C 0.000 1.431 -1.759; H -3.132 2.919 -1.606; H -2.633 1.395 -0.868; H -2.630 1.567 -2.625; H -0.828 3.099 -0.701; H -0.897 3.132 -3.747; H 0.272 3.986 -2.736; H -1.436 4.443 -2.692; H 1.029 1.791 -1.839; H -0.208 0.826 -2.647"}}, {"species": "Bi(iBu)2", "name": "diisobutylbismuth", "formula": "C8H18Bi", "spin": "doublet", "⟨S²⟩_in_ωB97M-V": 0.753, "starts_relaxed": {"by the learned potential": 32, "by DFT, until clearly higher": 3}, "in_PBE0-D3(BJ)": {"bonds_to_the_centre": [{"ligand": "iBu", "count": 2, "distances_Å": {"Bi–C": 2.272}, "bond_order": 0.94, "relaxed_force_constant_N_per_m": 166, "ligand's_intrinsic_charge_e": -0.2}], "angles_degrees": {"C–Bi–C": [93]}, "centre's_charge_e": {"intrinsic": 0.41, "Bader": 0.59}, "centre's_intrinsic_spin_population": 1.02, "dipole_moment_D": 0.52, "highest_filled_level_eV": -5.26, "orbital_gap_eV": 2.97, "zero_point_energy_kJ_per_mol": 635.6, "entropy_at_298_K_J_per_mol_K": 489, "strongest_harmonic_infrared_bands_[cm⁻¹,km/mol]": [[3030, 68], [3034, 54], [3048, 45], [3102, 96], [3115, 134]], "atoms_Å": "Bi 0.000 0.000 0.000; C 0.636 3.479 -0.749; C 1.627 2.474 -1.316; C 2.960 3.150 -1.618; C 1.831 1.289 -0.384; H 0.993 3.871 0.208; H -0.343 3.026 -0.574; H 0.499 4.325 -1.425; H 1.224 2.102 -2.265; H 3.670 2.446 -2.057; H 2.834 3.982 -2.315; H 3.406 3.545 -0.702; H 2.175 1.625 0.598; H 2.593 0.611 -0.779; C 0.348 -0.644 -4.549; C 0.691 -0.756 -3.067; C 1.031 -2.194 -2.706; C -0.448 -0.214 -2.215; H 1.169 -1.003 -5.175; H -0.538 -1.240 -4.784; H 0.137 0.391 -4.828; H 1.581 -0.143 -2.888; H 1.853 -2.572 -3.317; H 0.167 -2.845 -2.869; H 1.322 -2.287 -1.657; H -1.328 -0.859 -2.290; H -0.747 0.783 -2.551"}}, {"species": "iBu", "name": "isobutyl radical", "formula": "C4H9", "smiles": "[CH2]C(C)C", "spin": "doublet", "⟨S²⟩_in_ωB97M-V": 0.753}], "run_times": ["search over shapes, conformers and spins, with the learned potential OrbMol-v2, 3 runs (13 to 40 atoms): 25 to 455 s each on 4 vCPUs (AMD EPYC).", "PBE0-D3(BJ) relaxations and vibrations, in the DFT code, 2 runs (27 to 40 atoms): 414 to 630 s each on 16 vCPUs (AMD EPYC).", "single points in four functionals, with PBE0's charges and bond orders, in the DFT code, 2 runs (27 to 40 atoms): 169 to 391 s each on 16 vCPUs (AMD EPYC).", "PBE0-D3(BJ) relaxations and vibrations, in the DFT code (13 atoms): 43 s on 4 vCPUs (AMD EPYC).", "single points in four functionals, with PBE0's charges and bond orders, in the DFT code (13 atoms): 35 s on 4 vCPUs (AMD EPYC).", "PBE0 single points without and with spin–orbit coupling, in the DFT code (40 atoms): 35 s on 16 vCPUs (AMD EPYC).", "CCSD(T) in a triple-zeta basis, and MP2 in a quadruple-zeta one, in the DFT code, 2 runs (27 to 40 atoms): 88 to 92 s each on one H200.", "PBE0 single points without and with spin–orbit coupling, in the DFT code (27 atoms): 143 s on 8 vCPUs (AMD EPYC).", "PBE0 single points without and with spin–orbit coupling, in the DFT code (13 atoms): 27 s on 4 vCPUs (AMD EPYC).", "CCSD(T) in a triple-zeta basis, and MP2 in a quadruple-zeta one, in the DFT code (13 atoms): 80 s on 8 vCPUs (AMD EPYC).", "PBE0-D3(BJ) single points of the two unrelaxed fragments, in the DFT code (27 atoms): 15 s on 16 vCPUs (AMD EPYC)."]}